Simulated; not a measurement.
{"step": "ZrCl4* + Si* → ZrCl3* + SiCl*", "face": "ZrSi₂(021)", "about": "Part of a network of reactions for the thermal atomic layer deposition of ZrSi2 on itself. The slab was cut from the crystal at rev-vdW-DF2's lattice (a = 3.698, b = 14.789, c = 3.674 Å), and is 8.9 Å thick, with its lowest 56% of atoms held and Si outermost. In rev-vdW-DF2 it had the lowest surface energy, by only 2.8%, of 36 endings of 9 low-index faces that aren't polar, each in its smallest cell, at chemical potentials midway between those of the film's equilibria with its two neighbouring solids. In rev-vdW-DF2's tests of this slab with Cl, CO and an adatom, a finer k-mesh than the energies' moved an energy of adsorption by up to 0.02 eV (1.3%), a wider cell (where the site was the same) by 0.03 eV (2.3%), and more held layers by 0.10 eV (7.1%), where the percentages are of those energies' mean size. By rev-vdW-DF2's static energies this ending would take up more Si even at the film's Si-poor limit, so a lone fragment here binds to a face that would probably be partly covered.", "method": "Plane-wave PAW DFT in our DFT code. rev-vdW-DF2 made the structures and vibrations, from starts that learned potentials proposed, and r²SCAN+rVV10, optB88-vdW and RPBE are single points on those structures. optB88-vdW is close kin to rev-vdW-DF2, so their agreement shows little, and RPBE has no dispersion, so it binds large fragments too weakly. A star marks what is adsorbed. Each fragment is alone in its cell on a clean face, where a film that grows is crowded and rough. Energies are electronic, with no zero-point energy unless they say so. The slab is Zr18Si36, with its lowest 30 atoms held, in a cell of 0.92 nm² by 25 Å, with a dipole correction. Its k-mesh is 2×2 shifted for structures and 3×3 for energies, which are extrapolated from a Gaussian smearing of 0.2 eV. Each energy had a search for lower electronic states. rev-vdW-DF2's also tested for a magnet, and the other methods have spin only where it found one. Wavenumbers are with the slab held still, so by the reduced mass the stretch of a bond to one of its atoms is too low, by up to about half where that atom is much the lighter. Reactants and products are each at their lowest found, and apart, from runs that aren't among those timed here. For a metal complex that any cycle doses, a whole silane, H2, O2, O3 and N2O, that is only among the forms in which it lands from the gas. Atoms count as bonded within 1.22 times the sum of their covalent radii plus 0.1 Å, and hollows of different stacking aren't told apart.", "search": "The learned potential PET-MAD began 18 scans and 40 guesses with the bonds half made, and refined the lowest, which it also tried at 24 other places. Another learned potential climbed from 32 copies of the lowest tops. DFT tried 3 of the lowest paths, and a lower one may exist. Moves between sites and conformers are taken to be faster than the step. One calculator jumped between all these structures, which is the likely cause of any warning on its trajectory's energy.", "known_errors": ["Against 15 barriers of small molecules on Ru, Rh, Ir and NiAl, derived from measurements (three are those of functionals that match molecular beams, one of them RPBE), the mean absolute error was 0.41 eV (46% of the mean size) in rev-vdW-DF2, 0.50 (55%) in r²SCAN+rVV10, 0.35 (39%) in optB88-vdW and 0.16 (18%) in RPBE. On average rev-vdW-DF2 put the 7 from the gas 0.56 eV (77%) too low, the 5 splittings on the surface 0.29 eV (31%) too low and the 3 recombinations 0.28 eV (22%) too high. In rev-vdW-DF2, 29 differences between them of over 0.2 eV (0.87 on average) were 58% off, and 86% had the right sign. So rev-vdW-DF2 missed our pass mark (0.2 eV and 25%, with differences under 50% off and 85% right in sign). RPBE met it. Trends between faces are barely tested. No measured case had a halogen, a precursor or a large ligand, or was on Mo or a silicide.", "In all 26 whole reactions that were checked against tabulated enthalpies (of metal halides, carbonyls and RuO₄), all four methods put the way from the gaseous precursor to the film too far uphill, by a mean 1.6 to 1.9 eV a molecule (47% to 57% of the mean size). Their spread doesn't show this error, and how it's shared among the steps is unknown.", "A random 162 steps were searched again on PET-MAD alone, about three times as hard and from another seed. In rev-vdW-DF2 its top was over 0.1 eV lower (about 14% of a typical barrier) in 24, and that much higher in 11. Only 10 of the lower ones were converged saddles that lead to the products, and those were at most 0.5 eV lower.", "As a test of the program alone, VASP made r²SCAN+rVV10 single points on the same structures for 1099 steps of smaller fragments without spin. Its barriers differed from our DFT code's by a mean 0.004 eV (0.6% of their mean size), and by at most 0.03."], "outcome": "The top is a saddle that was converged on DFT's forces, with a negative curvature along its mode. DFT relaxations from its two sides gave the structures before and after it. Those could stop at 0.05 eV/Å, so either may be a shelf and no true minimum.", "top_above_the_reactants_eV": {"rev-vdW-DF2": 0.65, "r²SCAN+rVV10": 0.71, "optB88-vdW": 0.7, "RPBE": 0.57, "range": "0.14 eV, 21% of their mean size (0.06 eV without RPBE)"}, "reaction_energy_eV": {"rev-vdW-DF2": -0.28, "r²SCAN+rVV10": -0.37, "optB88-vdW": -0.19, "RPBE": -0.59, "range": "0.40 eV, 112% of their mean size (0.18 eV without RPBE)", "signs": "agree"}, "rates": {"about": "By transition-state theory, at kT/h over the highest in free energy of the top and the two sides, with no tunnelling, diffusion or count of equivalent paths. Where two fragments meet, a constant is per site, and is to be multiplied by both coverages. The adsorbate's atoms vibrate harmonically on a rigid slab, with imaginary modes and those under 50 cm⁻¹ raised to that, which understates the entropy of what is loosely bound.", "°C": [200, 300, 400], "forward": {"rev-vdW-DF2_zero_point_change_to_the_top_eV": -0.01, "rev-vdW-DF2_prefactor_over_the_top_at_300_°C_per_s": "3.3e+12", "log10_rate_constant_per_s": {"rev-vdW-DF2": [5.7, 6.9, 7.8], "r²SCAN+rVV10": [5.1, 6.4, 7.3], "optB88-vdW": [5.2, 6.5, 7.4], "RPBE": [6.5, 7.6, 8.3], "range": [1.4, 1.2, 1.0], "range_without_RPBE": [0.6, 0.5, 0.5]}}, "backward": {"rev-vdW-DF2_zero_point_change_to_the_top_eV": -0.01, "rev-vdW-DF2_prefactor_over_the_top_at_300_°C_per_s": "7.0e+11", "log10_rate_constant_per_s": {"rev-vdW-DF2": [2.1, 3.8, 5.0], "r²SCAN+rVV10": [0.4, 2.4, 3.8], "optB88-vdW": [2.4, 4.1, 5.2], "RPBE": [-0.5, 1.7, 3.2], "range": [2.9, 2.4, 2.0], "range_without_RPBE": [2.0, 1.7, 1.4]}}}, "in_rev-vdW-DF2": {"apart": {"ZrCl4*": "Zr to 3 Si and 3 Zr; Cl to 1 Zr (×3)", "Si*": "Si to 2 Si and 2 Zr", "ZrCl3*": "Zr to 3 Si and 3 Zr; Cl to 1 Zr (×2)", "SiCl*": "Si to 3 Si and 2 Zr"}, "along_the_path": {"before": {"eV_against_the_top_on_the_structures_mesh": -0.16, "parting_Zr1–Cl2_Å": 2.42, "forming_Cl2–Si6_Å": 3.62, "bonded": "Zr to 2 Si and 1 Zr; Cl to 1 Zr (×2); Si to 3 Si and 3 Zr"}, "top": {"eV_against_the_top_on_the_structures_mesh": 0.0, "parting_Zr1–Cl2_Å": 2.66, "forming_Cl2–Si6_Å": 2.55, "bonded": "Zr to 2 Si and 2 Zr; Cl to 1 Zr (×2); Si to 3 Si and 3 Zr"}, "after": {"eV_against_the_top_on_the_structures_mesh": -0.43, "parting_Zr1–Cl2_Å": 4.53, "forming_Cl2–Si6_Å": 2.09, "bonded": "Zr to 3 Si and 3 Zr; Cl to 1 Zr (×2); Si to 3 Si and 2 Zr"}}, "at_the_top": {"bonds_to_the_slab_Å": {"Zr1–Si(s)": [2.78, 2.84], "Zr1–Zr(s)": [3.67, 3.74], "Cl3–Zr(s)": [2.69], "Cl4–Zr(s)": [2.73], "Si6–Si(s)": [2.36, 2.37, 2.62], "Si6–Zr(s)": [2.98, 3.13, 3.25]}, "own_bonds_Å": {"Zr1–Cl2": 2.66, "Zr1–Cl3": 2.53, "Zr1–Cl4": 2.54, "Zr1–Cl5": 2.36, "Cl2–Si6": 2.55}, "bader_charge_e": -0.48, "bader_charges_e": {"Zr1": 1.94, "Cl2": -0.6, "Cl3": -0.66, "Cl4": -0.66, "Cl5": -0.58, "Si6": 0.08}, "work_function_eV": {"clean": 4.95, "with_it": 5.38}, "d_band_centre_of_the_bonded_atoms_when_clean_eV": 1.3, "largest_move_of_a_slab_atom_Å": 0.29, "wavenumbers_cm-1": "43i 49 68 82 91 115 119 129 138 155 178 190 215 235 264 275 299 367", "structure_Å": "Zr1 0.00 0.00 1.57; Cl2 -0.58 -2.41 2.53; Cl3 -0.36 2.50 1.79; Cl4 -2.53 0.00 1.82; Cl5 1.90 -0.10 2.95; Si6 -2.05 -2.93 0.51; Zr(s) -0.70 2.75 -0.88; Zr(s) -2.71 -0.38 -0.88; Si(s) -0.27 -1.79 -0.55; Si(s) 1.63 1.11 -0.47; Si(s) -2.20 -2.92 -2.10; Zr(s) 0.16 -4.45 -1.32; Zr(s) -4.74 -3.36 -1.02; Si(s) -2.47 -5.04 -0.45"}}, "run_times": ["a search for a fragment's poses with the learned potential PET-MAD (59 atoms): 1,028 s on 16 vCPUs (Intel Xeon).", "a search for a step's saddles with the learned potential PET-MAD (60 atoms): 667 s on 16 vCPUs (Intel Xeon).", "rev-vdW-DF2 search for a saddle and its ends in our DFT code, with the learned potential PET-MAD choosing the steps, 2 runs (60 atoms): 335 to 370 s each on 16 vCPUs (AMD EPYC, Intel Xeon).", "rev-vdW-DF2 relaxation of a slab in our DFT code (54 atoms): 18 s on 16 vCPUs (AMD EPYC).", "rev-vdW-DF2 single point on a slab in our DFT code, with a search for lower electronic states, 3 runs (54 to 60 atoms): 11 to 185 s each on 16 vCPUs (AMD EPYC, Intel Xeon).", "r²SCAN+rVV10 single point on a slab in our DFT code, with a search for lower electronic states, 2 runs (54 to 60 atoms): 45 to 105 s each on 16 vCPUs (AMD EPYC, Intel Xeon).", "optB88-vdW single point on a slab in our DFT code, with a search for lower electronic states, 2 runs (54 to 60 atoms): 28 to 50 s each on 16 vCPUs (AMD EPYC, Intel Xeon).", "RPBE single point on a slab in our DFT code, with a search for lower electronic states, 2 runs (54 to 60 atoms): 16 to 30 s each on 16 vCPUs (AMD EPYC, Intel Xeon).", "searches for saddles and their ends with a learned potential, and not DFT (60 atoms): 28 s on one shared H100.", "rev-vdW-DF2 force constants of an adsorbate by finite differences in our DFT code (60 atoms): 466 s on 16 vCPUs (Intel Xeon)."]}